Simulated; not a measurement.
{"formula": "ZnGeO3", "space_group": "R-3", "property": "point defect", "of": {"defect": "Zn vacancy"}, "method": {"name": "HSE06 supercell at one k-point, with the atoms held where r²SCAN left them after a search in PBEsol, and corrected for its size", "program": "VASP 6.6.1, with our DFT code for the band gap and the permittivities, and pydefect 0.10.1 for the correction", "known_error": "This sort of defect wasn't checked systematically, but donors' levels deeper than 0.1 eV were 0.3 eV from measured ones on average, and anion vacancies' 0.5 eV; it binds localised holes less deeply than our study in r²SCAN, by up to 2 eV in the widest gaps."}, "notes": ["Charges from +4 to −2 were calculated, in a supercell of 80 atoms whose images lie 9.9 Å apart. There, at one mean-value k-point, away from Γ, VASP relaxed 38 defect structures with PBEsol, and then, with r²SCAN, the best at each charge that the defect held. A relaxation stops, often at its first step in the second functional, once it is predicted to gain under 4 meV more in the first or 8 meV in the second, and that gain is counted. One that runs out of steps may have up to 50 meV left. The size correction (after Kumagai and Oba) uses a static permittivity of 11.9 to 18.6 by axis.", "VASP then ran HSE06 on six of the defect's structures and on the perfect cell, with the atoms held. Those are the states that were stable in r²SCAN or might become so, and the hybrid hasn't tested any other charge. The valence-band top is the perfect cell's highest level, moved by r²SCAN's step from its k-point to the true top, and the gap of 4.4 eV is HSE06's by our DFT code.", "At a charge of 0 or above, the vacancy's holes can bond the anions around it in many ways. So further starting structures brought those anions together, or moved one towards the empty site. The most promising new structures, if any, were also relaxed in r²SCAN, and count where it finds them clearly lower. A still lower one isn't ruled out.", "Each charge's spin was chosen at a k-point that splits degenerate levels, and in PBEsol unless another came close there, so a higher one may be the true one. Only the nearest neighbours are listed, so longer bonds may be left out.", "The remaining notes are on the crystal's structure and ground state.", "The gap in r²SCAN is typically 20 to 30% too narrow, by our tests."], "caution": "Some of these results are doubtful; see the notes after them.", "structure": {"cell": {"a": 4.966, "c": 13.852}, "sites": [["Zn", "6c", 0, 0, 0.1326], ["Ge", "6c", 0, 0, 0.3437], ["O", "18f", 0.015, 0.3765, 0.9237]], "relaxed_in": "r²SCAN", "starting_structure": "a calculated one from the Materials Project"}, "values": {"host_band_gap_eV": 4.42, "stable_charges": [3, 2, -2], "further_charges_may_be_stable": true, "transition_levels": [{"charges": "+3/+2", "above_valence_band_eV": 0.72, "below_conduction_band_eV": 3.7}, {"charges": "+2/-2", "above_valence_band_eV": 1.26, "below_conduction_band_eV": 3.16}]}, "ground_state": {"method": "r²SCAN", "program": "our DFT code", "energy_above_hull_meV_per_atom": 16, "magnetic_order": "none"}, "notes_on_the_results": {"notes": ["A hybrid can put a charge's structures and spins in another order than r²SCAN does, and tends to favour bonds between anions. So any other one that r²SCAN had relaxed was to be repeated too, if by r²SCAN's differences of energy it would come within 0.2 eV of being stable in HSE06, within 0.5 eV at a charge that HSE06 hadn't yet run, or within 0.8 eV where it has more such bonds than r²SCAN's choice. That added one run, at a charge of +2, but that changes none of the stable states. One further state at a charge of +4 was left out, since r²SCAN holds its carriers only loosely. It may be stable all the same.", "As the Fermi level rises through the gap, the defect's charge goes from +3 to +2, then −2. (+3/+2) lies 0.72 eV above the valence-band top and 3.70 eV below the conduction-band bottom. (+2/−2) lies 1.26 eV above the valence-band top and 3.16 eV below the conduction-band bottom. It takes more than one electron at once (negative U), and there the charge +1 lies 0.02 eV higher, 0 lies 0.10 eV higher and −1 lies 0.05 eV higher.", "At a charge of −2, its 6 nearest O (at first 1.99 to 2.30 Å away) move about 0.05 Å outwards. At a charge of +2, with two unpaired electrons and 79% of the atoms' spin on two O, one O atom nearby moves 2.0 Å, into the empty site, and then has 1 O at 1.27 Å. At a charge of +3, with one unpaired electron and 81% of the atoms' spin on two O, one O atom nearby moves 2.0 Å, into the empty site, and then has 2 O at 1.32 to 1.43 Å.", "At a charge of +2, HSE06 leaves a force of 1.6 eV/Å, net of any in the perfect cell, on an atom, so that state might gain up to some tenths of an eV by relaxing. With self-interaction taken out, the study in r²SCAN traps a hole 1.55 eV from the valence-band top, at a charge of −1. Methods can differ by half an eV or more on such a carrier, even on one structure.", "Where this defect's charge is +3 or +2, an atom has left its site, or a carrier lies some way off, so the defect has no clear centre. The size correction's point charge is then put at whichever of several places, among the defect's parts, makes the correction largest. One point charge describes so extended a defect only roughly, so those energies and their levels are less sure.", "The study in r²SCAN has these doubts, which the hybrid hasn't tested. With the Fermi level at the valence-band top, Ge on Zn's site and a distant vacancy of Ge together may cost less, so there this vacancy may turn into such a pair.", "HSE06 often makes so wide a gap too narrow, by a few tenths of an eV or, in the widest, by over 2 eV, so levels may lie further from one edge or both than is given, and one just inside the true gap may be missed.", "The remaining notes are on the crystal's structure and ground state.", "Learned potentials relaxed some other structures of this formula and put them higher, and DFT didn't calculate them, so one may still be lower."]}, "run_times": {"this_property": ["Our DFT code, r²SCAN single point (10 atoms, 98 k-points): 5 s on 4 vCPUs (Intel Xeon 6975P-C).", "Our DFT code, HSE06 single point with band energies (10 atoms, 4×4×4 k-mesh, bands at 1 k-point): 23 s on 16 vCPUs (AMD EPYC).", "Our DFT code, r²SCAN single point with band energies (10 atoms, 6×6×6 k-mesh, bands at 4 k-points): 7 s on 4 vCPUs (Intel Xeon Platinum 8175M).", "Our DFT code, r²SCAN DFPT Γ-point phonons, permittivity and Born charges with their ground state (10 atoms, 98 k-points, further k-points of its own for the field's response): 24 s on 4 vCPUs (AMD EPYC).", "pydefect, finite-size charge corrections, 49 runs: 2 to 5 s each on 4 vCPUs, summing to 2.0 min.", "Its runs, timed or not, include those on the perfect crystal, and the semilocal search for the defect's structures."]}}